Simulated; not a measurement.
{"formula": "RuGe", "space_group": "P2_13", "property": "relaxed structure and ground state", "method": {"name": "rVV10", "program": "VASP 6.6.1", "in_general": "The crystal is relaxed with density functional theory in VASP, a plane-wave PAW code, using rVV10, a nonlocal van der Waals functional, with spin. DFT starts from a learned potential's guess (PET-MAD or PET-OMat) where that lies near the starting structure, and from the starting structure too where the guess goes far. A few collinear magnetic orders are tried wherever a moment survives, and the relaxation keeps the starting symmetry unless such an order lowers it. All this is at 0 K, for perfectly ordered crystals, without zero-point energy, spin–orbit coupling or a Hubbard U. VASP gives the energies, forces and stresses, and our own optimiser moves the atoms and the cell, with the stress corrected for the finite cutoff."}, "structure": {"cell": {"a": 4.939}, "sites": [["Ru", "4a", 0.3725, 0.3725, 0.3725], ["Ge", "4a", 0.6639, 0.6639, 0.6639]], "relaxed_in": "rVV10", "starting_structure": "a calculated one from the Materials Project", "before_relaxation": {"space_group": "P2_13", "cell": {"a": 4.857}, "sites": [["Ru", "4a", 0.3725, 0.3725, 0.3725], ["Ge", "4a", 0.664, 0.664, 0.664]]}}, "values": {"volume_Å3_per_atom": 15.06, "density_g_per_cm3": 9.58, "formation_energy_eV_per_atom": -0.175, "band_gap_eV": 0.13, "least_direct_gap_eV": 0.21, "magnetic_order": "none"}, "notes_on_the_results": {"notes": ["Relaxed RuGe: space group P2_13, 8 atoms in the primitive cell, 15.06 Å³ per atom, 9.58 g/cm³", "Neighbours: Ru has 7 Ge (1 at 2.49, 3 at 2.52 and 3 at 2.85 Å) and 6 Ru at 3.02 Å. Ge has 7 Ru (1 at 2.49, 3 at 2.52 and 3 at 2.85 Å). The shortest Ge–Ge distance is 3.07 Å.", "Formation energy: −0.175 eV per atom, from hcp Ru (space group P6_3/mmc) and Ge (space group Fd-3m).", "Magnetism: no moments survive from a start with parallel spins.", "Band gap (rVV10): 0.13 eV, indirect, from a point near k = (0.2, 0, 0) to a point near k = (0.25, 0.25, 0). The least direct gap is 0.21 eV, at a point near k = (0.27, 0.16, 0). Here k is in the reciprocal axes of the conventional cell."]}, "run_times": {"this_calculation": ["VASP, rVV10 single point, 3 runs (8 atoms): from 32 s (54 k-points, spin-polarised, light settings) to 49 s (250 k-points) on 16 vCPUs, summing to 2.1 min.", "The learned potential PET-OMat, finite-difference Hessian to precondition DFT's relaxation (8 atoms): 9 s on 4 vCPUs (AMD EPYC).", "VASP, rVV10 relaxation (8 atoms, 5×5×5 k-mesh, 3 steps): 71 s on 16 vCPUs (Intel Xeon).", "VASP, rVV10 single point with band energies (8 atoms, 250 k-points, bands at 151 k-points): 2.4 min on 16 vCPUs (AMD EPYC).", "Together these used 92 vCPU-minutes."]}}